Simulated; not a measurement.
{"formula": "Au8Sn2Ge", "space_group": "C2/m", "property": "Bader charges", "method": {"name": "r²SCAN, with Bader's analysis of the density", "program": "our DFT code", "known_error": "In our tests on over 100 crystals, our DFT code's and VASP's mean charges of an element differed by 0.01 e in the median, and by about 0.3 e at most, in perchlorates, where our DFT code's match a calculation with all the electrons."}, "notes": ["Sites are numbered by element in the order of the structure's list, and are given only where an element's atoms differ by 0.05 e or more.", "A Bader charge is not an oxidation state: in a salt it's usually smaller, and in an alloy it also counts how the atoms share the space.", "Our own script averages the atoms' charges, and gives any maximum of the density on a bond between two like atoms of a non-metal or metalloid to those atoms.", "Electrons between the atoms, as in an electride, count as an atom's unless the density has a maximum there.", "The values leave out spin–orbit coupling."], "caution": "The crystal's structure or ground state is in some doubt; see the notes after the results.", "structure": {"cell": {"a": 20.042, "b": 5.514, "c": 4.151, "beta": 99.67}, "sites": [["Au", "4i", 0.0803, 0, 0.5714], ["Au", "4i", 0.4541, 0, 0.2222], ["Au", "8j", 0.1558, 0.247, 0.149], ["Sn", "4i", 0.2811, 0, 0.2989], ["Ge", "2a", 0, 0, 0]], "relaxed_in": "r²SCAN", "starting_structure": "a calculated one from the Alexandria database"}, "values": {"mean_charges_e": {"Au": -0.28, "Sn": 0.85, "Ge": 0.57}, "charges_of_unlike_sites_e": {"Au1": -0.23, "Au2": -0.13, "Au3": -0.38}, "mean_basin_volumes_Å3": {"Au": 21.3, "Sn": 20.0, "Ge": 15.6}}, "ground_state": {"method": "r²SCAN", "program": "our DFT code", "energy_above_hull_meV_per_atom": 102, "magnetic_order": "none"}, "notes_on_the_results": {"notes": ["The remaining notes are on the crystal's structure and ground state.", "The crystal's relaxation moved far from the starting structure."]}, "run_times": {"this_property": ["Our DFT code, r²SCAN single point with Bader charges (11 atoms, 405 k-points): 21 s on 16 vCPUs (Intel Xeon)."]}}